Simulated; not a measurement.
{"formula": "Y5Ru2Te2", "space_group": "Cmce", "property": "orbital make-up of the electronic states", "method": {"name": "r²SCAN+rVV10, with Löwdin's projections of the states", "program": "our DFT code", "known_error": "In our tests on 61 crystals, our DFT code and VASP agreed within 0.05 eV on a centre and 1 point on a share nine times in ten, but another choice of orbitals often changes a share by 10 to 60% of itself, and typically moves a centre by 0.1 eV, or by 0.3 for an early metal's d and 0.7 for a metal's p."}, "notes": ["Our DFT code projects the states on free atoms' orbitals, made orthogonal by Löwdin's method, and our own script averages over energy, so counts and shares are approximate.", "A shell's centre is the mean energy of the middle 80% of its filled states, over all its element's atoms, and its marks are the means around their 10% and 90% points. Its count includes its share of the bonds, so a formally empty shell has one too.", "Energies are from the Fermi level, and states are counted down to −12 eV, or −17 for Y 4d, Te 5s and Te 5p. A shell may have gaps between its marks, so its centre is a mean and needn't be a level. Weight in a distant band can pull a mark far out, and the centre too.", "Densities of states are of both spins, and are converged to about 5%, except beside narrow peaks and in dips. Those at the Fermi level are averaged over about 0.1 eV, so beside a steep edge they take in its tail.", "The rest of the states lies in shells that aren't named, such as most elements' outer s, or in no orbital, as between the atoms. Most metals' empty p shells aren't projected on, so their neighbours' counts and shares take in part of that weight.", "The d shell of Y is wide enough to take in part of the neighbours' states, so its weight in the filled states and at the Fermi level can be too high.", "These states are calculated without spin–orbit coupling, which would split Te 5p."], "caution": "The crystal's structure or ground state is in some doubt; see the notes after the results.", "structure": {"cell": {"a": 15.705, "b": 7.731, "c": 7.66}, "sites": [["Y", "4a", 0, 0, 0], ["Y", "16g", 0.1191, 0.1712, 0.3311], ["Ru", "8f", 0, 0.1213, 0.6165], ["Te", "8d", 0.2114, 0, 0]], "relaxed_in": "r²SCAN+rVV10", "starting_structure": "a calculated one from the Alexandria database"}, "values": {"filled_shells": {"Y 4d": {"electrons_per_atom": 2.0, "centre_eV": -2.33, "lower_mark_eV": -5.4, "upper_mark_eV": -0.5}, "Ru 4d": {"electrons_per_atom": 7.5, "centre_eV": -2.03, "lower_mark_eV": -3.1, "upper_mark_eV": -0.8}, "Te 5s": {"electrons_per_atom": 1.7, "centre_eV": -12.36, "lower_mark_eV": -12.7, "upper_mark_eV": -10.9}, "Te 5p": {"electrons_per_atom": 4.6, "centre_eV": -4.06, "lower_mark_eV": -5.3, "upper_mark_eV": -2.3}}, "states_at_the_fermi_level_per_eV_per_atom": 0.41, "mean_states_per_eV_per_atom_in_ranges_from_the_fermi_level": {"−1.5 to 0 eV": 0.67, "−0.3 to 0 eV": 0.44, "0 to 0.3 eV": 0.71, "0 to 1.5 eV": 0.9}, "shares_at_the_fermi_level_percent": {"Y 4d": 58, "Ru 4d": 22, "Te 5p": 3, "the rest": 17}, "states_at_the_fermi_level_per_eV_per_atom_of_its_element": {"Y 4d": 0.43, "Ru 4d": 0.4, "Te 5s": 0.008, "Te 5p": 0.063}}, "ground_state": {"method": "r²SCAN+rVV10", "program": "our DFT code", "energy_above_hull_meV_per_atom": 20, "magnetic_order": "none"}, "notes_on_the_results": {"notes": ["Within 1.5 eV of the Fermi level the density of states, per eV and atom and averaged over about 0.1 eV, is highest (1.11) at −1.10 eV. It stays above half of that from −1.33 to −0.58 eV. Within 1.5 eV of the Fermi level it is lowest (0.20) at the lower end of that range.", "The remaining notes are on the crystal's structure and ground state.", "Learned potentials relaxed some other structures of this formula and put them higher, and DFT didn't calculate them, so one may still be lower."]}, "run_times": {"this_property": ["Our DFT code, r²SCAN+rVV10 single point with density of states (18 atoms, 5×5×5 k-mesh, 900-point k-mesh for the density of states): 45 s on 16 vCPUs (AMD EPYC)."]}}